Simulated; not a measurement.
{"formula": "Ag6BiCl12", "space_group": "R-3", "property": "Bader charges", "method": {"name": "r²SCAN+rVV10, with Bader's analysis of the density", "program": "our DFT code", "known_error": "In our tests on over 100 crystals, our DFT code's and VASP's mean charges of an element differed by 0.01 e in the median, and by about 0.3 e at most, in perchlorates, where our DFT code's match a calculation with all the electrons."}, "notes": ["Sites are numbered by element in the order of the structure's list, and are given only where an element's atoms differ by 0.05 e or more.", "A Bader charge is not an oxidation state: in a salt it's usually smaller, and in an alloy it also counts how the atoms share the space.", "Our own script averages the atoms' charges, and gives any maximum of the density on a bond between two like atoms of a non-metal or metalloid to those atoms.", "Electrons between the atoms, as in an electride, count as an atom's unless the density has a maximum there.", "The values leave out spin–orbit coupling.", "The remaining notes are on the crystal's structure and ground state.", "Without a U, r²SCAN+rVV10 can turn an insulating oxide or halide with moments into a metal.", "r²SCAN+rVV10 can give a metal moments that are too large, or that the real one lacks, and can choose the wrong order."], "caution": "The crystal's structure or ground state is in some doubt; see the notes after the results.", "structure": {"cell": {"a": 13.377, "c": 9.864}, "sites": [["Ag", "18f", -0.0035, 0.4181, 0.3153], ["Bi", "3a", 0, 0, 0], ["Cl", "18f", 0.0593, 0.7644, 0.5423], ["Cl", "18f", 0.0672, 0.1873, 0.845]], "relaxed_in": "r²SCAN+rVV10", "starting_structure": "a calculated one from the Alexandria database"}, "values": {"mean_charges_e": {"Ag": 0.76, "Bi": 1.74, "Cl": -0.52}, "charges_of_unlike_sites_e": {"Cl1": -0.47, "Cl2": -0.58}, "mean_basin_volumes_Å3": {"Ag": 18.2, "Bi": 19.4, "Cl": 28.0}}, "ground_state": {"method": "r²SCAN+rVV10", "program": "our DFT code", "energy_above_hull_meV_per_atom": 64, "magnetic_order": "ferromagnetic", "kind_of_order_is_decided_in_this_method": false}, "notes_on_the_results": {"notes": ["The basins leave out 9% of the cell, where the density is under 0.001 electrons per bohr³.", "The remaining notes are on the crystal's structure and ground state.", "The magnetic order is undecided, since the lowest states are too close to rank with confidence."]}, "run_times": {"this_property": ["Our DFT code, r²SCAN+rVV10 single point with Bader charges (19 atoms, 6×6×6 k-mesh, spin-polarised): 2.1 min on 16 vCPUs (Intel Xeon)."]}}